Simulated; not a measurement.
{"formula": "C9H11ClN2O", "space_group": "P-1", "property": "band gap", "method": {"name": "HSE06, without phonons or spin–orbit coupling, but for the values that name the coupling", "program": "dft", "known_error": ""}, "notes": ["Coordinates of k are in the reciprocal axes of the conventional cell."], "structure": {"cell": {"a": 6.96, "b": 8.782, "c": 8.856, "alpha": 108.49, "beta": 102.97, "gamma": 106.05}, "sites": [["C", "2i", -0.0126, 0.1791, 0.199], ["C", "2i", -0.0031, 0.2206, 0.061], ["C", "2i", 0.0901, 0.3062, 0.3626], ["C", "2i", 0.1076, 0.3902, 0.087], ["C", "2i", 0.2001, 0.4774, 0.389], ["C", "2i", 0.2067, 0.5192, 0.2497], ["C", "2i", 0.3116, 0.6105, 0.5593], ["C", "2i", 0.4765, 0.7448, 0.8379], ["C", "2i", 0.4849, 0.8675, 0.7738], ["H", "2i", 0.079, 0.8789, 0.067], ["H", "2i", 0.0991, 0.9525, 0.8193], ["H", "2i", 0.0849, 0.2723, 0.4696], ["H", "2i", 0.0755, 0.8754, 0.351], ["H", "2i", 0.1208, 0.4209, -0.0201], ["H", "2i", 0.2484, 0.0394, 0.4981], ["H", "2i", 0.2963, 0.65, 0.2682], ["H", "2i", 0.341, 0.4685, 0.7112], ["H", "2i", 0.3413, 0.8397, 0.5204], ["H", "2i", 0.4482, -0.0067, 0.1661], ["H", "2i", 0.4599, 0.2454, 0.0349], ["O", "2i", 0.2302, 0.9348, 0.4034], ["N", "2i", 0.368, 0.587, 0.703], ["N", "2i", 0.3836, 0.7818, 0.6021], ["Cl", "2i", 0.2779, 0.2289, 0.7374]], "relaxed_in": "r²SCAN+rVV10", "starting_structure": "a measured one from the Crystallography Open Database"}, "values": {"band_gap_eV": 3.67, "gap_type": "indirect, but nearly direct", "valence_top_at": "zone-boundary point k = (0, 0.5, 0)", "conduction_bottom_at": "zone-boundary point k = (0, 0, 0.5)", "least_direct_gap_eV": 3.69, "least_direct_gap_at": "zone-boundary point k = (0, 0, 0.5)", "band_gap_with_spin_orbit_eV": 3.67}, "ground_state": {"method": "r²SCAN+rVV10", "program": "dft", "energy_above_hull_meV_per_atom": 156, "band_gap_eV": 2.97, "magnetic_order": "none"}, "notes_on_the_results": {"notes": ["Spin–orbit coupling doesn't change the gap in r²SCAN on this structure, and so is taken not to change HSE06's.", "The remaining notes are on the crystal's structure and ground state.", "Its volume ends 7% smaller than in the measured structure from which it began. The calculation leaves out thermal and zero-point expansion."]}, "run_times": {"this_property": ["HSE06 single point with band energies (48 atoms, 36 k-points, bands at 6 k-points): 31 s on 32 vCPUs (AMD EPYC).", "r²SCAN single point, 2 runs (48 atoms): 8 s (36 k-points) and 15 s (96 k-points) on 16 vCPUs (AMD EPYC).", "r²SCAN single point with band energies, 2 runs (48 atoms, 36 k-points): 10 s (bands at 29 k-points) and 19 s (bands at 92 k-points) on 16 vCPUs (AMD EPYC).", "r²SCAN+SOC single point with band energies (48 atoms, 36 k-points, with a search for the band edges over many further k-points): 23 s on 16 vCPUs (AMD EPYC).", "Together these used 37 vCPU-minutes.", "Of these, the runs added for a study of the band edges with spin–orbit coupling (methods run: r²SCAN, r²SCAN+SOC) used 20 vCPU-minutes.", "A calculation may also rest on runs that weren't added for it."]}}